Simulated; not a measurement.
{"formula": "InP", "crystal": "InP", "space_group": "F-43m", "property": "how much a point defect lowers the lattice thermal conductivity", "of": {"defect": "B on P's site", "site": "4c (0.25, 0.25, 0.25)", "charge": 0, "unpaired_electrons": 2, "guest's_distance_from_that_site_in_r²SCAN_Å": 0.06, "masses_amu": {"B": 10.8, "P": 31.0}, "1e20_per_cm3_as_percent_of_the_atoms": 0.26}, "series": ["Defects on P's site in InP, at a charge of 0, as scatterers of heat", "B on P's site in InP, at each charge, as a scatterer of heat", "B on P's site in different crystals, at a charge of 0, as a scatterer of heat"], "method": {"programs": "VASP 6.6.1 for the forces, phono3py 4.13 for three-phonon scattering and the Boltzmann equation, FourPhonon 1.3 for four-phonon scattering, and our own scripts for the sum over the three lowest branches, isotope scattering (by Tamura's formula), relaxations, force constants and T-matrix", "steps": ["The defect's spin and starting structure were taken from a separate search of ours in VASP, among several structures.", "It was relaxed in r²SCAN in supercells of 64 and 216 sites, and from r²SCAN's structure in HSE06 and in PBEsol in 64, each at that method's own lattice constants, with its spin held. Since one k-point can distort a defect in the small supercell, r²SCAN relaxed it there with 4 symmetric ones, and the force that one alone then leaves was taken out of the other two methods' relaxations. Its distances and stretching constants are given for the large supercell in r²SCAN, and for the small one in the other two. ", "In each of those, force constants were calculated for the guest and its first neighbours, and for any far-moved or spin-bearing atoms and their neighbours, by moves of ±0.02 Å, with symmetry used for equivalent atoms. In r²SCAN's small supercell that was done for the nearest 17 atoms, out to about the second neighbours, and every method takes the outer ones' part from there. HSE06 and PBEsol take the change from the small supercell to the large one from r²SCAN. Further out, to about 12 Å, the change in the force constants comes from the defect's strain and the pure crystal's third-order constants.", "Each phonon's rate of scattering is the T-matrix's, which holds to all orders for one defect in an endless crystal (after Mingo and others, 2010). It's averaged over the defect's orientations, multiplied by the concentration, and added to the phonon's other rates. A rate that is given for a frequency is a weighted mean over the phonons within about 12% of it, each scaled to it as the fourth power (or within about 20% and as the square, for the pure crystal's). So near a sharp resonance it can be far from the rate at that very frequency. Mass and bonds interfere, so their separate parts don't add up to the whole. A resonance here is a frequency at which one scattering channel's phase shift rises through an odd multiple of π/2, where that channel scatters as strongly as it can. It may be sharp or very broad, and is counted only if the shift goes on by at least 0.1π before it falls back. The shifts are found with the crystal's spectrum smoothed over about 0.2% of its highest frequency, so a resonance that needs a sharper feature of that spectrum, such as a flat band's edge, isn't counted. In 200 tests on coarser grids of frequencies and wavevectors, 96% gave the same result within 3%. In the others the lowest resonance moved by up to 60%, or was found on only one grid.", "The pure crystal was relaxed in each method, at 0 K and with no thermal expansion. HSE06's was relaxed in r²SCAN with the hybrid's change in the forces and stress added, as found in a supercell of 64 atoms.", "Its harmonic force constants come from moving each atom by ±0.02 Å, in r²SCAN in a supercell of 216 atoms. HSE06's and PBEsol's are those, plus the method's own difference from r²SCAN in 64 atoms. Each supercell has one k-point, away from Γ, and a cutoff of 420 eV. The host's In has its d shell in the PAW core. The dipoles' long-range part has VASP's Born charges in PBEsol, and the electronic permittivity in r²SCAN from our DFT code. It's multiplied by 1.01 in HSE06 and 0.87 in PBEsol, as fitted to their distant force constants.", "Its third- and fourth-order constants were fitted to the forces in small, randomly shaken supercells, in r²SCAN and in PBEsol. HSE06 has no fit of its own. It takes r²SCAN's, with the third order multiplied by 1.04, the ratio of the two methods' cubic forces in one shaken supercell.", "The conductivity is the lattice's alone, with three-phonon, four-phonon and natural isotope scattering, and is a mean over directions unless one is named. Relaxation times were summed over a mesh of 29,791 wavevectors, except in the three lowest branches, which our own script summed over 6,000 distinct ones that crowd towards Γ. There the three- and four-phonon rates are interpolated, with the three-phonon ones near Γ calculated on meshes two and four times as fine. For longer waves than were calculated, both are taken to fall as the square of the frequency. What the full solution of the Boltzmann equation adds to the relaxation times' result was taken from a mesh of 9,261 wavevectors, and the tunnelling between branches was added."], "known_error": "This method missed our pass mark against measurements at 300 K. For 11 impurities that give few free carriers, r²SCAN's added thermal resistivity is typically off by a factor of 1.6, either way, where the mark was 1.5. The worst three are off by 2.5 to 3, and the conductivity itself typically by 22%. Of 21 pairs of their samples that differ clearly, 15 are in the right order. A twelfth impurity gave no result. The change in the force constants is cut off beyond the nearest atoms, in every method alike. Against r²SCAN's own forces for a frozen sound wave, on ten dopants, that put the bonds' part of the scattering off by about 10% in the middle of the acoustic band, and by a typical factor of 1.5 (2.7 at worst) at the lowest frequencies tested, either way. Against published calculations of 12 defects, r²SCAN's added resistivity is within 40% for nine. For three shallow dopants it's about two to four times smaller than theirs, which we haven't explained."}, "results": {"r²SCAN": {"mean_conductivity_at_300_K_W_per_m_K": {"pure": 63.4, "1e17 per cm³": 62.9, "1e18 per cm³": 59.1, "1e19 per cm³": 42.3, "1e20 per cm³": 16.9, "1e21 per cm³": 5.49}, "defects_per_cm3_that_lower_it_by": {"a tenth": 1.6e+18, "half": 2.4e+19}, "with_1e20_defects_per_cm3": {"fall_at_300_K_percent": 73, "added_thermal_resistivity_at_300_K_m_K_per_kW": 43, "conductivity_at_300_K_with_part_of_the_scattering_W_per_m_K": {"the change of mass alone": 59.6, "the change of the bonds alone": 17.1}, "other_conductivities_W_per_m_K": {"at 200 K": {"pure": 114, "with_defects": 21.8}, "at 400 K": {"pure": 41.8, "with_defects": 14.1}, "at 600 K": {"pure": 23.1, "with_defects": 10.5}, "with boundaries that limit free paths to 20 nm, at 300 K": {"pure": 5.05, "with_defects": 3.31}, "with boundaries that limit free paths to 100 nm, at 300 K": {"pure": 14.2, "with_defects": 6.21}, "with boundaries that limit free paths to 1000 nm, at 300 K": {"pure": 36.9, "with_defects": 10.1}}, "below_which_half_of_the_heat_is_carried_by_relaxation_times_at_300_K": {"frequency_THz": {"pure": 1.5}, "free_path_nm": {"pure": 620}}, "mean_scattering_rates_of_phonons_at_300_K_per_ns": {"0.5 THz": {"by_the_defects": 0.99, "by_their_mass_alone": 0.0015, "by_their_bonds_alone": 0.99, "in_the_pure_crystal": 1.2}, "1 THz": {"by_the_defects": 250, "by_their_mass_alone": 0.03, "by_their_bonds_alone": 250, "in_the_pure_crystal": 5.0}, "1.5 THz": {"by_the_defects": 51, "by_their_mass_alone": 0.24, "by_their_bonds_alone": 51, "in_the_pure_crystal": 5.9}, "2 THz": {"by_the_defects": 59, "by_their_mass_alone": 1.3, "by_their_bonds_alone": 58, "in_the_pure_crystal": 20}}}, "lowest_resonance": {"frequency_THz": 1.0}, "the_guest's_neighbours": [{"to": "1 In", "distance_Å": 2.28, "stretching_constant_eV_per_Å2": 7.7}, {"to": "3 In", "distance_Å": 2.37, "stretching_constant_eV_per_Å2": 3.0}], "P's_neighbours_in_the_pure_crystal": [{"to": "4 In", "distance_Å": 2.58, "stretching_constant_eV_per_Å2": 5.6}], "principal_stiffnesses_against_moving_that_atom_alone_eV_per_Å2": {"B": [5.7, 5.7, 11.0], "P in the pure crystal": [10.5, 10.5, 10.5]}}, "HSE06": {"mean_conductivity_at_300_K_W_per_m_K": {"pure": 70.2, "1e17 per cm³": 69.4, "1e18 per cm³": 65.1, "1e19 per cm³": 46.2, "1e20 per cm³": 15.9, "1e21 per cm³": 3.58}, "defects_per_cm3_that_lower_it_by": {"a tenth": 1.5e+18, "half": 2.2e+19}, "with_1e20_defects_per_cm3": {"fall_at_300_K_percent": 77, "added_thermal_resistivity_at_300_K_m_K_per_kW": 49, "conductivity_at_300_K_with_part_of_the_scattering_W_per_m_K": {"the change of mass alone": 66.1, "the change of the bonds alone": 16.0}, "other_conductivities_W_per_m_K": {"at 200 K": {"pure": 124, "with_defects": 19.2}, "at 400 K": {"pure": 46.4, "with_defects": 13.7}, "at 600 K": {"pure": 26.5, "with_defects": 10.6}, "with boundaries that limit free paths to 20 nm, at 300 K": {"pure": 5.17, "with_defects": 3.53}, "with boundaries that limit free paths to 100 nm, at 300 K": {"pure": 14.8, "with_defects": 6.8}, "with boundaries that limit free paths to 1000 nm, at 300 K": {"pure": 39.8, "with_defects": 10.9}}, "below_which_half_of_the_heat_is_carried_by_relaxation_times_at_300_K": {"frequency_THz": {"pure": 1.6}, "free_path_nm": {"pure": 690}}, "mean_scattering_rates_of_phonons_at_300_K_per_ns": {"0.5 THz": {"by_the_defects": 10, "by_their_mass_alone": 0.0014, "by_their_bonds_alone": 10, "in_the_pure_crystal": 1.1}, "1 THz": {"by_the_defects": 72, "by_their_mass_alone": 0.026, "by_their_bonds_alone": 71, "in_the_pure_crystal": 4.9}, "1.5 THz": {"by_the_defects": 35, "by_their_mass_alone": 0.19, "by_their_bonds_alone": 35, "in_the_pure_crystal": 4.6}, "2 THz": {"by_the_defects": 46, "by_their_mass_alone": 1.0, "by_their_bonds_alone": 46, "in_the_pure_crystal": 17}}}, "lowest_resonance": {"frequency_THz": 0.73}, "the_guest's_neighbours": [{"to": "1 In", "distance_Å": 2.33, "stretching_constant_eV_per_Å2": 6.1}, {"to": "3 In", "distance_Å": 2.37, "stretching_constant_eV_per_Å2": 3.1}], "P's_neighbours_in_the_pure_crystal": [{"to": "4 In", "distance_Å": 2.56, "stretching_constant_eV_per_Å2": 5.8}], "principal_stiffnesses_against_moving_that_atom_alone_eV_per_Å2": {"B": [4.8, 4.8, 11.4], "P in the pure crystal": [10.9, 10.9, 10.9]}}, "PBEsol": {"mean_conductivity_at_300_K_W_per_m_K": {"pure": 52.4, "1e17 per cm³": 52.3, "1e18 per cm³": 50.7, "1e19 per cm³": 41.2, "1e20 per cm³": 22.1, "1e21 per cm³": 10.0}, "defects_per_cm3_that_lower_it_by": {"a tenth": 3.6e+18, "half": 5.9e+19}, "with_1e20_defects_per_cm3": {"fall_at_300_K_percent": 58, "added_thermal_resistivity_at_300_K_m_K_per_kW": 26, "conductivity_at_300_K_with_part_of_the_scattering_W_per_m_K": {"the change of mass alone": 49.4, "the change of the bonds alone": 22.3}, "other_conductivities_W_per_m_K": {"at 200 K": {"pure": 97.6, "with_defects": 31.3}, "at 400 K": {"pure": 34.2, "with_defects": 17.3}, "at 600 K": {"pure": 18.5, "with_defects": 11.8}, "with boundaries that limit free paths to 20 nm, at 300 K": {"pure": 4.65, "with_defects": 3.25}, "with boundaries that limit free paths to 100 nm, at 300 K": {"pure": 12.4, "with_defects": 6.63}, "with boundaries that limit free paths to 1000 nm, at 300 K": {"pure": 30.6, "with_defects": 12.8}}, "below_which_half_of_the_heat_is_carried_by_relaxation_times_at_300_K": {"frequency_THz": {"pure": 1.4}, "free_path_nm": {"pure": 630}}, "mean_scattering_rates_of_phonons_at_300_K_per_ns": {"0.5 THz": {"by_the_defects": 0.14, "by_their_mass_alone": 0.0018, "by_their_bonds_alone": 0.14, "in_the_pure_crystal": 1.5}, "1 THz": {"by_the_defects": 6.4, "by_their_mass_alone": 0.037, "by_their_bonds_alone": 6.5, "in_the_pure_crystal": 4.5}, "1.5 THz": {"by_the_defects": 60, "by_their_mass_alone": 0.36, "by_their_bonds_alone": 61, "in_the_pure_crystal": 9.6}, "2 THz": {"by_the_defects": 73, "by_their_mass_alone": 1.5, "by_their_bonds_alone": 72, "in_the_pure_crystal": 27}}}, "lowest_resonance": "none up to 2.9 THz, below which over 90% of the pure crystal's heat is carried", "the_guest's_neighbours": [{"to": "3 In", "distance_Å": 2.29, "stretching_constant_eV_per_Å2": 5.5}, {"to": "1 In", "distance_Å": 2.32, "stretching_constant_eV_per_Å2": 5.8}], "P's_neighbours_in_the_pure_crystal": [{"to": "4 In", "distance_Å": 2.57, "stretching_constant_eV_per_Å2": 5.6}], "principal_stiffnesses_against_moving_that_atom_alone_eV_per_Å2": {"B": [7.8, 7.8, 10.9], "P in the pure crystal": [10.2, 10.2, 10.2]}}}, "agreement": "At 300 K, 1e20 of these defects per cm³ lower the mean conductivity by 73% in r²SCAN, 77% in HSE06 and 58% in PBEsol. So the methods roughly agree on the added resistivity, whose largest value is 1.85 times the smallest. Beside that of the P that it replaces, the guest's mean stiffness is 29% lower in r²SCAN, 36% lower in HSE06 and 13% lower in PBEsol. In every method the change of the bonds alone scatters more than that of mass. The lowest resonance is at 1.0 THz in r²SCAN and 0.73 THz in HSE06, but PBEsol has none in the range that was searched.", "structure": {"host": {"cell_in_Å": {"r²SCAN": {"a": 5.947}, "HSE06": {"a": 5.922}, "PBEsol": {"a": 5.932}}, "sites_in_r²SCAN": [["In", "4a", 0.0, 0.0, 0.0], ["P", "4c", 0.25, 0.25, 0.25]], "starting_structure": "a measured one from the Crystallography Open Database"}, "the_guest's_place_in_r²SCAN_as_fractions_of_the_cell": [0.256, 0.256, 0.244], "nearby_atoms_in_r²SCAN_in_Å_from_the_guest_with_x_along_a_and_y_in_the_plane_of_a_and_b": [["B", 0.0, 0.0, 0.0], ["In", 1.32, 1.32, -1.32], ["In", -1.41, -1.41, -1.28], ["In", 1.28, -1.41, 1.41], ["In", -1.41, 1.28, 1.41], ["P", 2.92, 2.92, 0.0], ["P", 0.0, 2.92, -2.92], ["P", 2.92, 0.0, -2.92], ["P", -2.96, -0.05, -2.89], ["P", 2.89, -0.05, 2.96], ["P", 2.89, -2.96, 0.05], ["P", -0.05, -2.96, -2.89], ["P", -2.96, 2.89, 0.05], ["P", -0.05, 2.89, 2.96], ["P", -2.99, -2.99, 0.03], ["P", -0.03, -2.99, 2.99], ["P", -2.99, -0.03, 2.99]]}, "notes": {"on all the methods": ["These values are for this defect alone, spread at random, with no clusters or precipitates. The higher concentrations may be far more than the crystal can dissolve.", "Scattering by the defect's spin, or by its hopping between equivalent distortions, is left out.", "Spin–orbit coupling is left out.", "In r²SCAN, the added resistivity at 1e20 per cm³ changes by 2.6% without the finest mesh of wavevectors, by relaxation times, and by 5.6% if the second neighbours' own force constants come from the strain alone.", "The pure crystal's own force constants and scattering rates were calculated once beforehand, in 161 core-hours, which the runs below leave out."], "on r²SCAN": ["Its highest filled level lies only 0.32 eV below the lowest empty one of that spin. The force constants are sensitive to that gap, and phonons may also scatter by exciting the electrons, which is left out."], "on PBEsol": ["Its highest filled level lies only 0.36 eV below the lowest empty one of that spin. The force constants are sensitive to that gap, and phonons may also scatter by exciting the electrons, which is left out."]}, "run_times": ["r²SCAN relaxation in VASP, 3 runs (64 to 216 atoms): 731 to 2,268 s each on 32 vCPUs (AMD EPYC).", "r²SCAN relaxation in VASP (64 atoms): 153 s on 16 vCPUs (Intel Xeon).", "r²SCAN force constants in VASP, 2 runs (64 atoms): 664 to 1,598 s each on 16 vCPUs (AMD EPYC).", "the change in the force constants, and the supercell's stability, 4 runs: 2 s each on 4 vCPUs (AMD EPYC, Intel Xeon).", "r²SCAN force constants in VASP, 3 runs (216 atoms): 2,944 to 4,883 s each on 32 vCPUs (AMD EPYC, Intel Xeon).", "the T-matrix, and the Boltzmann equation in phono3py, 3 runs: 273 to 355 s each on 16 vCPUs (AMD EPYC, Intel Xeon).", "the scattering's phase shifts, for any resonances, 3 runs: 83 to 95 s each on 16 vCPUs (Intel Xeon).", "HSE06 relaxation in VASP (64 atoms): 611 s on 32 vCPUs (Intel Xeon).", "HSE06 single point, with the orbitals' phases, in VASP (64 atoms): 254 s on 32 vCPUs (Intel Xeon).", "HSE06 force constants in VASP, 2 runs (64 atoms): 1,237 to 1,635 s each on 32 vCPUs (AMD EPYC).", "PBEsol relaxation in VASP (64 atoms): 176 s on 16 vCPUs (AMD EPYC).", "PBEsol force constants in VASP (64 atoms): 678 s on 16 vCPUs (AMD EPYC)."]}